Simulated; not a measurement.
{"formula": "BaY2AgAu2In3", "space_group": "Amm2", "property": "orbital make-up of the electronic states", "method": {"name": "r²SCAN, with Löwdin's projections of the states", "program": "our DFT code", "known_error": "In our tests on 61 crystals, our DFT code and VASP agreed within 0.05 eV on a centre and 1 point on a share nine times in ten, but another choice of orbitals often changes a share by 10 to 60% of itself, and typically moves a centre by 0.1 eV, or by 0.3 for an early metal's d and 0.7 for a metal's p."}, "notes": ["Our DFT code projects the states on free atoms' orbitals, made orthogonal by Löwdin's method, and our own script averages over energy, so counts and shares are approximate.", "A shell's centre is the mean energy of the middle 80% of its filled states, over all its element's atoms, and its marks are the means around their 10% and 90% points. Its count includes its share of the bonds, so a formally empty shell has one too.", "Energies are from the Fermi level, and states are counted down to −12 eV, or −17 for Ba 5p, Y 4d, In 5s and In 5p. A shell may have gaps between its marks, so its centre is a mean and needn't be a level. Weight in a distant band can pull a mark far out, and the centre too.", "Densities of states are of both spins, and are converged to about 5%, except beside narrow peaks and in dips. Those at the Fermi level are averaged over about 0.1 eV, so beside a steep edge they take in its tail.", "The rest of the states lies in shells that aren't named, such as most elements' outer s, or in no orbital, as between the atoms. Most metals' empty p shells aren't projected on, so their neighbours' counts and shares take in part of that weight.", "The empty d shell of Ba is projected on for the shares, and not for the counts.", "The d shells of Ba and Y are wide enough to take in part of the neighbours' states, so their weight in the filled states and at the Fermi level can be too high.", "These states are calculated without spin–orbit coupling, which would split Au 5d, Ba 5p and In 5p."], "values": {"filled_shells": {"Ba 5p": {"electrons_per_atom": 5.9, "centre_eV": -13.46, "lower_mark_eV": -13.8, "upper_mark_eV": -12.1}, "Y 4d": {"electrons_per_atom": 2.0, "centre_eV": -2.37, "lower_mark_eV": -5.9, "upper_mark_eV": -0.3}, "Ag 4d": {"electrons_per_atom": 9.7, "centre_eV": -5.4, "lower_mark_eV": -6.1, "upper_mark_eV": -4.7}, "Au 5d": {"electrons_per_atom": 9.6, "centre_eV": -4.96, "lower_mark_eV": -5.4, "upper_mark_eV": -4.3}, "In 5s": {"electrons_per_atom": 1.3, "centre_eV": -5.53, "lower_mark_eV": -7.6, "upper_mark_eV": -2.0}, "In 5p": {"electrons_per_atom": 2.5, "centre_eV": -2.35, "lower_mark_eV": -6.1, "upper_mark_eV": -0.4}}, "states_at_the_fermi_level_per_eV_per_atom": 0.44, "mean_states_per_eV_per_atom_in_ranges_from_the_fermi_level": {"−1.5 to 0 eV": 0.53, "−0.3 to 0 eV": 0.56, "0 to 0.3 eV": 0.38, "0 to 1.5 eV": 0.52}, "shares_at_the_fermi_level_percent": {"Y 4d": 34, "In 5p": 32, "Ba 5d": 12, "Au 5d": 3, "In 5s": 3, "Ag 4d": 1, "the rest": 16}, "states_at_the_fermi_level_per_eV_per_atom_of_its_element": {"Ba 5d": 0.46, "Y 4d": 0.66, "Ag 4d": 0.041, "Au 5d": 0.055, "In 5s": 0.033, "In 5p": 0.42}}, "structure": {"cell": {"a": 3.944, "b": 14.13, "c": 8.046}, "sites": [["Ba", "2a", 0, 0, 0], ["Y", "4d", 0, 0.2026, 0.3788], ["Ag", "2a", 0, 0, 0.5844], ["Au", "4e", 0.5, 0.1804, 0.0834], ["In", "2b", 0.5, 0, 0.3418], ["In", "4e", 0.5, 0.1326, 0.7101]], "relaxed_in": "r²SCAN", "starting_structure": "a calculated one from the Open Quantum Materials Database"}, "ground_state": {"method": "r²SCAN", "program": "our DFT code", "energy_above_hull_meV_per_atom": 91, "magnetic_order": "none"}, "notes_on_the_results": {"notes": ["Within 1.5 eV of the Fermi level the density of states, per eV and atom and averaged over about 0.1 eV, is highest (0.82) at +1.40 eV. Within 1.5 eV of the Fermi level it is lowest (0.30) at the lower end of that range."]}, "run_times": {"this_property": ["Our DFT code, r²SCAN single point with density of states, 2 runs (9 atoms, 225 k-points, 1,700-point k-mesh for the density of states): 58 to 69 s each on 16 vCPUs.", "Of these, the runs added for the analysis of the shells (methods run: r²SCAN) used 15 vCPU-minutes.", "Of these, the runs added for the analysis of the Fermi level (methods run: r²SCAN) used 18 vCPU-minutes.", "A calculation may also rest on runs that weren't added for it."]}}